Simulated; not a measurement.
{"formula": "Pd2AgGa8", "space_group": "C2/m", "property": "orbital make-up of the electronic states", "method": {"name": "r²SCAN, with Löwdin's projections of the states", "program": "our DFT code", "known_error": "In our tests on 61 crystals, our DFT code and VASP agreed within 0.05 eV on a centre and 1 point on a share nine times in ten, but another choice of orbitals often changes a share by 10 to 60% of itself, and typically moves a centre by 0.1 eV, or by 0.3 for an early metal's d and 0.7 for a metal's p."}, "notes": ["Our DFT code projects the states on free atoms' orbitals, made orthogonal by Löwdin's method, and our own script averages over energy, so counts and shares are approximate.", "A shell's centre is the mean energy of the middle 80% of its filled states, over all its element's atoms, and its marks are the means around their 10% and 90% points. Its count includes its share of the bonds, so a formally empty shell has one too.", "Energies are from the Fermi level, and states are counted down to −12 eV, or −17 for Ga 4s and Ga 4p. A shell may have gaps between its marks, so its centre is a mean and needn't be a level. Weight in a distant band can pull a mark far out, and the centre too.", "Densities of states are of both spins, and are converged to about 5%, except beside narrow peaks and in dips. Those at the Fermi level are averaged over about 0.1 eV, so beside a steep edge they take in its tail.", "The rest of the states lies in shells that aren't named, such as most elements' outer s, or in no orbital, as between the atoms. Most metals' empty p shells aren't projected on, so their neighbours' counts and shares take in part of that weight."], "values": {"filled_shells": {"Pd 4d": {"electrons_per_atom": 9.2, "centre_eV": -3.99, "lower_mark_eV": -5.9, "upper_mark_eV": -2.5}, "Ag 4d": {"electrons_per_atom": 9.7, "centre_eV": -5.73, "lower_mark_eV": -6.9, "upper_mark_eV": -4.0}, "Ga 4s": {"electrons_per_atom": 1.1, "centre_eV": -6.29, "lower_mark_eV": -10.0, "upper_mark_eV": -1.5}, "Ga 4p": {"electrons_per_atom": 2.0, "centre_eV": -4.07, "lower_mark_eV": -8.8, "upper_mark_eV": -0.8}}, "states_at_the_fermi_level_per_eV_per_atom": 0.25, "mean_states_per_eV_per_atom_in_ranges_from_the_fermi_level": {"−1.5 to 0 eV": 0.31, "−0.3 to 0 eV": 0.26, "0 to 0.3 eV": 0.27, "0 to 1.5 eV": 0.35}, "shares_at_the_fermi_level_percent": {"Ga 4p": 57, "Ga 4s": 25, "Pd 4d": 11, "Ag 4d": 2, "the rest": 5}, "states_at_the_fermi_level_per_eV_per_atom_of_its_element": {"Pd 4d": 0.15, "Ag 4d": 0.066, "Ga 4s": 0.085, "Ga 4p": 0.2}}, "structure": {"cell": {"a": 12.415, "b": 4.37, "c": 9.326, "beta": 129.56}, "sites": [["Pd", "4i", 0.0713, 0, 0.7784], ["Ag", "2a", 0, 0, 0], ["Ga", "4i", 0.1429, 0, 0.586], ["Ga", "4i", 0.2111, 0, 0.3722], ["Ga", "4i", 0.2801, 0, 0.1407], ["Ga", "4i", 0.474, 0, 0.8042]], "relaxed_in": "r²SCAN", "starting_structure": "a calculated one from the Alexandria database"}, "ground_state": {"method": "r²SCAN", "program": "our DFT code", "energy_above_hull_meV_per_atom": 84, "magnetic_order": "none"}, "notes_on_the_results": {"notes": ["Within 1.5 eV of the Fermi level the density of states, per eV and atom and averaged over about 0.1 eV, is highest (0.43) at the upper end of that range. Within 1.5 eV of the Fermi level it is lowest (0.25) at the Fermi level."]}, "run_times": {"this_property": ["Our DFT code, r²SCAN single point with density of states (11 atoms, 9×9×9 k-mesh, 17×17×17 k-mesh for the density of states): 3.4 min on 16 vCPUs (Intel Xeon)."]}}